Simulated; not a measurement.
{"formula": "AgCoF5", "space_group": "C2/m", "property": "refractive index and optical absorption", "method": {"name": "r²SCAN+U by independent particles, moved to HSE06's gap, without excitons, local fields, phonons or spin–orbit coupling", "program": "dft", "known_error": "We have no test on magnets, and in our tests on 54 other crystals with direct gaps over 1.2 eV, it missed the refractive index measured below the gap by 3% on average."}, "notes": ["The onsets share the error of HSE06's gap. In our tests on 44 magnetic insulators of 3d metals, HSE06 missed the measured gap, mostly an edge of absorption, by 0.7 eV on average, and was usually too wide.", "The remaining notes are on the crystal's structure and ground state.", "r²SCAN+U can choose the wrong magnetic order, or give one to a crystal that really has none."], "caution": "Some of these results are doubtful; see the notes after them.", "structure": {"cell": {"a": 7.273, "b": 7.869, "c": 3.855, "beta": 116.03}, "sites": [["Ag", "2a", 0, 0, 0], ["Co", "2b", 0, 0.5, 0], ["F", "2d", 0, 0.5, 0.5], ["F", "4g", 0, 0.2658, 0], ["F", "4i", 0.2029, 0, 0.75]], "relaxed_in": "r²SCAN+U (U = 2.3 eV on Co)", "starting_structure": "a calculated one from the Alexandria database"}, "values": {"refractive_index_at_long_wavelengths": 1.78, "electronic_permittivity": 3.18, "refractive_index_at_589_nm": 1.88, "refractive_index_at_589_nm_by_polarisation": {"at 51° from c": 1.6, "at 25° from a": 1.85, "along b": 2.15}, "birefringence_at_long_wavelengths": 0.439, "birefringence_at_589_nm": 0.547, "abbe_number": 9.6, "onset_of_direct_absorption_at_1_per_μm_eV": 2.91, "onset_above_band_gap_eV": 0.14, "onset_of_direct_absorption_at_10_per_μm_eV": 3.45, "direct_absorption_at_589_nm_per_μm": 0, "efficiency_of_an_ideal_solar_cell_0.5_μm_thick_by_direct_absorption_percent": 5.4}, "ground_state": {"method": "r²SCAN+U", "program": "dft", "energy_above_hull_meV_per_atom": 8, "magnetic_order": "antiferromagnetic"}, "notes_on_the_results": {"notes": ["Every transition is moved up by 1.76 eV, which makes the least direct gap 2.86 eV, as in HSE06. The band gap in HSE06 is 2.76 eV, and without phonons nothing is absorbed between the two.", "The transition across r²SCAN+U's least direct gap is forbidden or nearly so: its Kane energy 2|p|²/m is under 0.01 eV. No transition at that point up to 3.0 eV higher has a mean Kane energy of 1 eV.", "The polarisations' onsets lie close together: their spread, from where one reaches 1 per μm to where all do, is 0.08 eV.", "Up to 10 eV, the mean ε₂, smoothed by 0.1 eV, has peaks of 1.2 at 3.7 eV, 5.3 at 4.4 eV, 3.0 at 5.9 eV and 1.0 at 7.4 eV.", "Sunlight (AM1.5G) offers 3.4 mA/cm² above the band gap of 2.76 eV, of which a film 500 nm thick on a mirror, with no reflection at its front, absorbs 2.4 by direct transitions. With only the radiative loss of a perfect absorber with that gap, a film's efficiency would be 5.4%. That is as uncertain as the absorption near the edge.", "The shift exceeds the gap that it corrects, so the strength of the absorption near the edge is uncertain. Where that absorption is strong, the index is uncertain too, even at long wavelengths. In a magnet one shift for all transitions is crude, and those within an ion's own shell, which colour many such crystals, are missing.", "The remaining notes are on the crystal's structure and ground state.", "The crystal's relaxation began in space group Immm with 7 atoms in the primitive cell, and didn't keep that symmetry.", "The crystal has moments on Ag, which has no U, and in our tests on such compounds the gap in r²SCAN+U was typically a third of HSE06's."]}, "run_times": {"this_property": ["HSE06 single point with band energies (14 atoms, 45 k-points, bands at 6 k-points, spin-polarised): 39 s on 16 vCPUs (AMD EPYC).", "r²SCAN+U single point with independent-particle optics (14 atoms, 243 k-points, 124 bands, k·p interpolation between the k-points, spin-polarised): 64 s on 16 vCPUs (AMD EPYC).", "r²SCAN+U single point with independent-particle optics (14 atoms, 243 k-points, 1 k-point for the optics, 29 empty bands, spin-polarised): 45 s on 16 vCPUs (AMD EPYC).", "Together these used 39 vCPU-minutes."]}}